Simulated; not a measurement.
{"formula": "C21H19N3O4", "space_group": "P1", "property": "band gap", "method": {"name": "HSE06, without phonons or spin–orbit coupling, but for the values that name the coupling", "program": "dft", "known_error": "In our tests on crystals of molecules or rare-gas atoms, HSE06's gap was 2 to 4.6 eV narrower than our G₀W₀'s and 3.8 narrower than one measured band gap, though 0.3 above one edge of absorption."}, "notes": ["HSE06's band edges were sought on its k-mesh, at points where the ground state's bands lie at or near their edges, and where its own levels pointed to a narrower gap. So a place that symmetry doesn't fix is usually taken from those bands, and is only rough.", "Coordinates of k are in the reciprocal axes of the conventional cell."], "structure": {"cell": {"a": 5.069, "b": 8.115, "c": 11.326, "alpha": 71.83, "beta": 87.27, "gamma": 76.86}, "sites": [["C", "1a", 0, 0, 0], ["C", "1a", -0.0132, 0.1795, 0.2951], ["C", "1a", 0.0387, 0.8182, 0.0614], ["C", "1a", 0.0246, -0.0023, 0.3522], ["C", "1a", 0.1749, 0.2475, 0.2112], ["C", "1a", 0.2486, 0.8843, 0.3237], ["C", "1a", 0.3257, 0.5003, 0.8358], ["C", "1a", 0.3404, 0.975, 0.7223], ["C", "1a", 0.4087, 0.1324, 0.1894], ["C", "1a", 0.4449, 0.9499, 0.2452], ["C", "1a", 0.4616, 0.5937, 0.4471], ["C", "1a", 0.5028, 0.4115, 0.4662], ["C", "1a", 0.6217, 0.6549, 0.5128], ["C", "1a", 0.6423, 0.9876, 0.8723], ["C", "1a", 0.6735, 0.8072, 0.9355], ["C", "1a", 0.7098, 0.2989, 0.5481], ["C", "1a", 0.8047, 0.0846, 0.9061], ["C", "1a", 0.8222, 0.5301, 0.5924], ["C", "1a", 0.8719, 0.7229, 0.0296], ["C", "1a", 0.885, 0.5317, 0.0962], ["C", "1a", 0.99, 0.5939, 0.6676], ["H", "1a", 0.1261, 0.0759, 0.0251], ["H", "1a", 0.1916, 0.7534, 0.1348], ["H", "1a", 0.1877, 0.3377, 0.7467], ["H", "1a", 0.2108, 0.613, 0.863], ["H", "1a", 0.1967, 0.9109, 0.784], ["H", "1a", 0.2314, 0.0698, 0.6396], ["H", "1a", 0.2986, 0.4814, 0.1218], ["H", "1a", 0.3766, 0.3841, 0.9179], ["H", "1a", 0.3755, 0.3609, 0.4181], ["H", "1a", 0.5138, 0.5335, 0.7943], ["H", "1a", 0.4997, 0.8763, 0.698], ["H", "1a", 0.5599, 0.1854, 0.1277], ["H", "1a", 0.5474, 0.7294, 0.9135], ["H", "1a", 0.6221, 0.8599, 0.2251], ["H", "1a", 0.5902, 0.794, 0.5052], ["H", "1a", 0.7498, 0.156, 0.5649], ["H", "1a", 0.7813, 0.2243, 0.855], ["H", "1a", 0.8098, 0.2692, 0.3141], ["H", "1a", 0.8822, 0.9424, 0.4183], ["O", "1a", 0.2588, 0.7024, 0.3671], ["O", "1a", 0.4596, 0.0785, 0.7779], ["O", "1a", 0.6823, 0.469, 0.1027], ["O", "1a", 0.9604, 0.7537, 0.6551], ["N", "1a", 0.13, 0.4316, 0.1477], ["N", "1a", 0.1617, 0.4635, 0.7506], ["N", "1a", 0.87, 0.3551, 0.61]], "relaxed_in": "r²SCAN+rVV10", "starting_structure": "a measured one from the Crystallography Open Database"}, "values": {"band_gap_eV": 4.01, "gap_type": "indirect, but nearly direct", "valence_top_at": "zone-boundary point k = (0.5, 0.5, 0.5)", "conduction_bottom_at": "near k = (−0.43, 0.27, 0.5)", "least_direct_gap_eV": 4.03, "least_direct_gap_at": "near k = (0.45, 0.63, 0.46)", "band_gap_with_spin_orbit_eV": 4.01}, "ground_state": {"method": "r²SCAN+rVV10", "program": "dft", "energy_above_hull_meV_per_atom": 208, "band_gap_eV": 3.21, "magnetic_order": "none"}, "notes_on_the_results": {"notes": ["At their nearest, the two edges' k-points lie 0.23 Å⁻¹ apart.", "Spin–orbit coupling doesn't change the gap in r²SCAN on this structure, and so is taken not to change HSE06's."]}, "run_times": {"this_property": ["HSE06 single point with band energies (47 atoms, 18 k-points, bands at 8 k-points): 55 s on 16 vCPUs (Intel Xeon).", "r²SCAN single point, 2 runs (47 atoms): 17 s (24 k-points) and 36 s (120 k-points) on 16 vCPUs (Intel Xeon).", "r²SCAN single point with band energies, 2 runs (47 atoms, 24 k-points): 40 s (bands at 68 k-points) and 51 s (bands at 115 k-points) on 16 vCPUs (Intel Xeon).", "r²SCAN+SOC single point with band energies (47 atoms, 24 k-points, with a search for the band edges over many further k-points): 2.2 min on 16 vCPUs (Intel Xeon).", "Together these used 89 vCPU-minutes.", "Of these, the runs added for a study of the band edges with spin–orbit coupling (methods run: r²SCAN, r²SCAN+SOC) used 74 vCPU-minutes.", "A calculation may also rest on runs that weren't added for it."]}}